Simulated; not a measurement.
{"material": "amorphous HfSiO₄", "defect": "Mn in place of Si", "method": "These results are calculated by density functional theory, in the hybrid HSE06 unless a key names another functional. The film is modelled by 6 periodic cells, with no surface, which were chosen from 8 for a low energy, a wide gap and few dangling bonds. First the learned potential PET-MAD-S 1.6 quenched them from the melt at about 70 K/ps, with springs to keep hot anions from pairing. r²SCAN then aged each by keeping whichever of over 100 local disturbances lowered it, and r²SCAN+rVV10 relaxed it to zero stress. Plain r²SCAN then relaxed its atoms once more. Each site is a random Si atom of a cell. The film only relaxes about the defect, and isn't melted or annealed with it, so an impurity that was there during growth may be bonded otherwise. Our plane-wave PAW DFT code relaxed each charge at fixed volume and spin, first in r²SCAN (500 eV) from distorted starts and from the neighbouring charges' structures, and then in HSE06 (450 eV) from the best of those, at Γ. Spin–orbit coupling and zero-point motion are left out. Charged cells have Kumagai and Oba's correction, and vertical levels that of Gake et al., both in our own code, with the film's dielectric constants from perturbation theory in r²SCAN, at Γ in one to three of its cells.", "known_error": "In our tests, mostly on vacancies, H and main-group guests in oxides and nitrides, a site's thermodynamic level in HSE06 moved by 0.05 eV in VASP at the same structures (root mean square), by 0.2 in a cell four times as large, and by 0.2 with 60% more starts, which moved a mean of six sites by 0.1. Most hardly moved, and a few by 1 eV or more. Those starts moved HSE06's vertical levels by 0.4 eV, and formation energies in both HSE06 and r²SCAN by 0.2, apart from two sites in Si₃N₄. Where we compared them, HSE06's gaps of such cells lay from about 1.5 eV under measured ones (SiO₂ and AlN) to about 1 over (Nb₂O₅), so whether a level near an edge is in a real film's gap isn't settled.", "check_against_measurements": "In HSE06, eleven vertical levels in amorphous oxides were 0.9 eV from measured absorption, photoemission and detrapping energies (root mean square), which misses our bar of 0.6, though an absorption also has the attraction that these leave out. The error in a change was 1.2 eV, against 2.1 for predicting none. HSE06's thermodynamic levels in two silicate glasses failed against redox potentials in melts: under 80% of pairs were in order, and changes were worse than predicting none. A melt compensates each charge and these cells don't, and the errors follow the defect's charge, by about 1 eV for each unit.", "definitions": "A level is the Fermi level at which two relaxed charges are equal in energy, whatever barrier lies between them. A vertical level keeps the atoms of its first charge, and has no attraction between electron and hole. Each method's edges are its own highest filled and lowest empty levels of the same cell with nothing added. They can be tail states, and they and the film's own traps can lie on the miscoordinated atoms that a fast quench leaves. U is the level at which a charge gains an electron less that at which it loses one. It is given only at sites where every carrier is on or beside the defect, and the spin on the Mn changes in both steps with no bond between anions made or broken, so its mean needn't be the difference of the mean levels. A carrier counts as spread if under about half of it lies in a sphere of 15 atoms' volume. So small a cell can't hold a shallow, hydrogen-like state. A state with no unpaired electron is spin-restricted. Each method has its own state of each charge, which is the lowest that it found, except that one with a spread carrier has to be 0.7 eV lower to count, and one with a carrier trapped elsewhere 0.5 eV. Charges that weren't tried can be lower, as the film itself can trap further carriers. A bond is any contact within 0.45 Å of the covalent radii's sum that no third atom bridges at over 80°. Formation energies have the Fermi level at the method's own valence edge, and exchange atoms with δ-Mn and Si. They leave out what the glass itself gained, where undoing the defect shows a gain. If the Mn held all the change, its formal valence would be the charge plus 4. An atom's spin or share is that in its Voronoi cell.", "charges_tried": ["+1", "0", "−1", "−2"], "site": "2 of 6", "place_angstrom": [9.19, 3.06, 0.0], "bonds_of_the_Si_that_was_there_in_r2scan": "O at 1.60, O at 1.62, O at 1.63, O at 1.64 Å", "the_host_cells_atoms_by_number_of_bonds_in_r2scan": {"Hf": {"5": 3, "6": 8, "7": 5, "8": 2}, "O": {"2": 35, "3": 32, "4": 5}, "Si": {"4": 18}}, "structure_before_relaxing_made_from_the_r2scan_host": {"lattice_angstrom": [[11.216, -0.168, -0.146], [-0.168, 11.274, -0.493], [-0.139, -0.49, 11.715]], "positions_angstrom": {"Hf1": [1.93, 1.25, 8.39], "Hf2": [2.91, 9.06, 1.54], "Hf3": [10.09, 8.39, 4.92], "Hf4": [0.16, 4.84, 1.02], "Hf5": [9.53, 5.81, 10.0], "Hf6": [2.87, 10.13, 9.76], "Hf7": [6.29, 4.38, 2.33], "Hf8": [3.73, 6.86, 9.02], "Hf9": [10.75, 9.46, 1.72], "Hf10": [5.75, 0.67, 1.84], "Hf11": [1.45, 8.65, 7.02], "Hf12": [9.83, 2.53, 3.53], "Hf13": [9.43, 9.12, 8.58], "Hf14": [6.83, 5.53, 8.17], "Hf15": [1.08, 7.36, 10.75], "Hf16": [6.08, 7.21, 0.32], "Hf17": [0.97, 0.13, 5.03], "Hf18": [6.47, 8.53, 9.3], "O19": [9.74, 5.62, 2.14], "O20": [7.27, 0.01, 6.18], "O21": [1.06, 9.47, 5.3], "O22": [1.35, 10.7, 2.19], "O23": [5.61, 6.73, 10.04], "O24": [9.31, 8.12, 2.23], "O25": [11.22, 6.27, -0.28], "O26": [7.49, 9.39, 7.6], "O27": [4.58, 8.04, 1.12], "O28": [2.6, 1.83, 1.89], "O29": [9.45, 2.21, 8.17], "O30": [4.78, 4.81, 3.42], "O31": [7.71, 4.03, 3.76], "O32": [6.89, 4.81, 6.34], "O33": [3.09, 2.79, 7.92], "O34": [0.94, 1.02, 6.74], "O35": [7.64, 3.45, 0.33], "O36": [2.51, 5.75, 4.5], "O37": [10.19, -0.3, 8.95], "O38": [7.93, 9.89, 9.94], "O39": [8.47, 1.25, 4.09], "O40": [7.17, 4.47, 9.86], "O41": [9.7, 3.88, 11.03], "O42": [3.83, 0.64, 9.33], "O43": [7.16, 6.43, 2.04], "O44": [5.62, 9.14, 5.75], "O45": [0.48, 1.97, 9.48], "O46": [6.55, 2.37, 5.43], "O47": [9.89, 2.95, 1.48], "O48": [4.76, 4.96, 8.35], "O49": [11.25, 4.01, 7.08], "O50": [0.69, 6.78, 6.68], "O51": [2.0, 0.77, -0.49], "O52": [8.05, 7.11, 8.97], "O53": [5.71, 2.35, 10.27], "O54": [11.26, 1.35, 3.76], "O55": [1.95, -0.84, 8.53], "O56": [7.51, 0.28, 1.08], "O57": [3.42, 7.96, 6.87], "O58": [9.55, 10.2, 0.39], "O59": [0.28, 7.05, 3.86], "O60": [8.51, 6.8, -0.02], "O61": [8.97, 4.82, 8.13], "O62": [2.76, 0.8, 4.42], "O63": [4.92, 6.66, 5.15], "O64": [4.0, 4.26, 5.93], "O65": [10.4, 7.92, 9.88], "O66": [4.52, 8.95, 9.31], "O67": [2.79, 6.28, 10.58], "O68": [2.41, 8.95, 11.32], "O69": [0.91, 8.43, 1.08], "O70": [9.02, 3.35, 5.86], "O71": [3.8, 10.9, 1.83], "O72": [0.2, 5.91, 9.16], "O73": [5.77, 7.29, 7.58], "O74": [6.1, 0.27, 3.76], "O75": [1.98, 8.13, 9.0], "O76": [10.45, 9.96, 3.64], "O77": [1.57, 5.7, 2.08], "O78": [9.32, 1.36, 10.7], "O79": [4.89, 0.57, -0.14], "O80": [2.42, 5.34, 7.86], "O81": [9.3, 6.49, 4.73], "O82": [10.82, 4.25, 3.93], "O83": [3.54, 2.85, -0.38], "O84": [6.97, 9.04, -0.13], "O85": [8.25, 8.99, 5.14], "O86": [5.72, 2.57, 1.97], "O87": [-0.79, 8.85, 7.06], "O88": [5.74, 5.06, 0.31], "O89": [2.63, 7.98, 3.17], "O90": [1.11, 3.29, 0.37], "Si91": [7.08, 0.92, 4.85], "Si92": [2.23, 2.15, 0.32], "Si93": [10.29, 5.73, 3.76], "Si94": [7.47, 3.69, 5.36], "Si95": [4.91, 7.8, 6.26], "Si96": [8.21, -0.95, 0.35], "Si97": [8.7, 6.79, 1.59], "Si98": [3.6, 4.21, 7.48], "Si99": [6.42, 3.61, 10.97], "Si100": [4.05, 5.35, 4.75], "Si101": [7.13, 9.71, 6.02], "Si102": [10.17, 1.27, 9.29], "Si103": [1.81, 6.64, 3.36], "Si104": [4.61, 1.87, -1.09], "Si105": [2.7, 0.56, 2.85], "Si106": [0.77, 5.55, 7.69], "Si107": [9.69, 3.58, 7.34], "Mn108": [9.19, 3.06, 0.0]}}, "gap_in_hse06_ev": 6.01, "gap_in_r2scan_ev": 4.84, "levels": [{"charges": "+1/0", "above_valence_edge_in_hse06_ev": 0.73, "below_conduction_edge_in_hse06_ev": 5.28, "above_valence_edge_in_r2scan_ev": 0.46}, {"charges": "0/−1", "above_valence_edge_in_hse06_ev": 1.62, "below_conduction_edge_in_hse06_ev": 4.39, "above_valence_edge_in_r2scan_ev": 1.3}, {"charges": "−1/−2", "above_valence_edge_in_hse06_ev": 3.13, "below_conduction_edge_in_hse06_ev": 2.88, "above_valence_edge_in_r2scan_ev": 2.72}], "vertical_levels": [{"from_charge": "+1", "to_charge": "0", "above_valence_edge_in_hse06_ev": 2.34, "below_conduction_edge_in_hse06_ev": 3.67}, {"from_charge": "0", "to_charge": "−1", "above_valence_edge_in_hse06_ev": 3.42, "below_conduction_edge_in_hse06_ev": 2.59}, {"from_charge": "−1", "to_charge": "0", "above_valence_edge_in_hse06_ev": 0.05, "below_conduction_edge_in_hse06_ev": 5.96}, {"from_charge": "−1", "to_charge": "−2", "above_valence_edge_in_hse06_ev": 4.81, "below_conduction_edge_in_hse06_ev": 1.2}, {"from_charge": "−2", "to_charge": "−1", "above_valence_edge_in_hse06_ev": 1.0, "below_conduction_edge_in_hse06_ev": 5.01}], "u_by_charge_in_hse06_ev": {"0": 0.89, "−1": 1.52}, "states_in_hse06": [{"charge": "+1", "unpaired_electrons": 2, "carriers": "on or beside the defect", "lowest_of_the_charges_tried_at_fermi_levels": "below 0.73 eV", "formation_energy_in_r2scan_ev": 3.75, "correction_included_in_hse06_ev": 0.22, "bonds_of_the_added_Mn": "O at 1.64, O at 1.67, O at 1.69, O at 1.71 Å", "atoms_with_most_spin": [{"atom": "Mn108", "spin": 1.8}, {"atom": "O41", "spin": 0.11, "from_the_added_atom_angstrom": 1.6, "bonds": "Mn at 1.64, Hf at 2.26, Hf at 2.48 Å"}], "other_minima": [{"uncorrected_energy_over_this_in_hse06_ev": 0.54, "unpaired_electrons": 4}], "unpaired_electrons_tried_in_either_method": [0, 2, 4], "starts": {"HSE06": 2, "r²SCAN": 18}, "largest_force_ev_per_angstrom": 0.012, "relaxed_positions_of_atoms_that_moved_over_0.15_angstrom": {"Hf5": [9.54, 5.95, 9.93], "Hf12": [9.83, 2.54, 3.71]}}, {"charge": "0", "unpaired_electrons": 3, "carriers": "on or beside the defect", "lowest_of_the_charges_tried_at_fermi_levels": "above 0.73 eV and below 1.62 eV", "formation_energy_in_r2scan_ev": 4.21, "bonds_of_the_added_Mn": "O at 1.71, O at 1.74, O at 1.78, O at 1.81 Å", "atoms_with_most_spin": [{"atom": "Mn108", "spin": 2.79}], "unpaired_electrons_tried_in_either_method": [1, 3], "starts": {"HSE06": 1, "r²SCAN": 10}, "largest_force_ev_per_angstrom": 0.01, "relaxed_positions_of_atoms_that_moved_over_0.15_angstrom": {"Hf12": [9.84, 2.57, 3.68], "O35": [7.59, 3.72, 0.56], "O37": [10.27, -0.36, 8.83], "O47": [9.9, 3.0, 1.65], "O53": [5.79, 2.36, 10.42], "O78": [9.39, 1.26, 10.56], "Si102": [10.27, 1.21, 9.16], "Mn108": [9.11, 2.86, 0.07]}}, {"charge": "−1", "unpaired_electrons": 4, "carriers": "on or beside the defect", "lowest_of_the_charges_tried_at_fermi_levels": "above 1.62 eV and below 3.13 eV", "formation_energy_in_r2scan_ev": 5.51, "correction_included_in_hse06_ev": 0.03, "bonds_of_the_added_Mn": "O at 1.77, O at 1.89, O at 1.91, O at 2.03, O at 2.42 Å", "atoms_with_most_spin": [{"atom": "Mn108", "spin": 3.72}], "unpaired_electrons_tried_in_either_method": [0, 2, 4], "starts": {"HSE06": 1, "r²SCAN": 15}, "largest_force_ev_per_angstrom": 0.033, "relaxed_positions_of_atoms_that_moved_over_0.15_angstrom": {"Hf1": [2.08, 1.23, 8.42], "Hf3": [9.85, 8.3, 4.8], "Hf4": [-0.02, 4.66, 0.93], "Hf5": [9.33, 5.51, 10.12], "Hf12": [10.01, 2.44, 3.61], "Hf13": [9.58, 9.28, 8.4], "Hf15": [0.93, 7.4, 10.69], "Hf17": [1.27, 0.06, 5.07], "O21": [1.75, 9.56, 5.29], "O24": [9.34, 8.12, 2.39], "O25": [11.04, 6.23, -0.3], "O27": [4.67, 8.22, 1.12], "O28": [2.5, 1.78, 1.7], "O32": [6.77, 4.66, 6.41], "O34": [1.22, 1.05, 6.7], "O35": [7.51, 3.74, 0.64], "O37": [10.37, -0.21, 8.62], "O38": [8.12, 9.86, 9.86], "O40": [7.18, 4.59, 10.01], "O41": [9.53, 3.69, 11.0], "O42": [4.03, 0.64, 9.28], "O45": [0.58, 2.11, 9.3], "O46": [6.51, 2.26, 5.32], "O47": [10.06, 2.91, 1.68], "O51": [2.07, 0.89, -0.8], "O53": [5.85, 2.42, 10.4], "O54": [11.37, 1.17, 3.79], "O56": [7.68, 0.64, 0.74], "O57": [3.46, 7.76, 6.99], "O58": [9.5, 10.26, 0.55], "O60": [8.46, 6.89, 0.1], "O61": [8.83, 4.75, 8.14], "O62": [2.9, 0.91, 4.26], "O64": [3.89, 4.37, 6.0], "O65": [10.66, 8.4, 9.73], "O71": [3.87, 10.95, 1.7], "O72": [-0.01, 6.01, 9.16], "O74": [6.3, 0.11, 3.6], "O76": [10.72, 9.81, 3.77], "O77": [1.32, 5.53, 2.1], "O78": [9.69, 1.07, 10.67], "O80": [2.3, 5.27, 8.04], "O82": [10.81, 4.21, 4.12], "O84": [6.97, 9.28, -0.14], "O85": [8.05, 8.92, 5.03], "O87": [-0.72, 8.92, 6.79], "O88": [5.61, 5.23, 0.35], "O89": [2.54, 7.84, 2.91], "O90": [1.16, 3.35, 0.16], "Si92": [2.26, 2.21, 0.14], "Si96": [8.3, -0.79, 0.26], "Si99": [6.39, 3.76, 11.14], "Si102": [10.33, 1.29, 9.21], "Si103": [1.71, 6.54, 3.27], "Mn108": [8.9, 2.61, 0.04]}}, {"charge": "−2", "unpaired_electrons": 5, "carriers": "on or beside the defect", "lowest_of_the_charges_tried_at_fermi_levels": "above 3.13 eV", "formation_energy_in_r2scan_ev": 8.23, "correction_included_in_hse06_ev": 0.36, "bonds_of_the_added_Mn": "O at 2.00, O at 2.05, O at 2.08, O at 2.22, O at 2.48 Å", "atoms_with_most_spin": [{"atom": "Mn108", "spin": 4.65}], "unpaired_electrons_tried_in_either_method": [1, 3, 5], "starts": {"HSE06": 1, "r²SCAN": 20}, "largest_force_ev_per_angstrom": 0.009, "relaxed_positions_of_atoms_that_moved_over_0.15_angstrom": {"Hf3": [10.25, 8.3, 5.13], "Hf4": [-0.08, 4.66, 0.88], "Hf5": [9.33, 5.42, 10.09], "Hf6": [3.07, 10.14, 9.72], "Hf11": [1.6, 8.72, 7.06], "Hf12": [9.95, 2.54, 3.63], "Hf13": [9.76, 9.84, 8.66], "Hf15": [0.89, 7.47, 10.68], "Hf17": [1.17, 0.1, 5.05], "Hf18": [6.69, 8.44, 9.26], "O20": [7.41, -0.06, 6.08], "O21": [1.31, 9.45, 5.29], "O25": [10.99, 6.31, -0.34], "O26": [7.64, 9.53, 7.65], "O28": [2.44, 1.67, 1.66], "O32": [6.73, 4.62, 6.4], "O34": [1.4, 1.08, 6.66], "O35": [7.54, 3.68, 0.68], "O37": [11.02, 0.07, 8.43], "O38": [8.11, 9.77, 9.99], "O41": [9.66, 3.65, 10.88], "O42": [4.03, 0.72, 9.29], "O45": [0.62, 2.46, 9.33], "O46": [6.51, 2.21, 5.35], "O47": [10.12, 2.92, 1.7], "O48": [4.64, 5.07, 8.36], "O49": [11.12, 4.2, 7.01], "O50": [0.62, 6.93, 6.62], "O51": [2.03, 0.97, -0.91], "O52": [8.0, 6.91, 9.09], "O53": [5.9, 2.3, 10.46], "O54": [11.29, 1.26, 3.93], "O55": [2.3, -0.84, 8.45], "O56": [7.54, 0.43, 0.86], "O57": [3.54, 7.91, 6.95], "O58": [9.51, 10.31, 0.61], "O60": [8.36, 6.66, 0.04], "O61": [8.81, 4.74, 8.07], "O62": [2.85, 0.88, 4.25], "O64": [3.84, 4.35, 5.97], "O65": [10.78, 8.73, 9.85], "O66": [4.67, 8.92, 9.33], "O67": [2.67, 6.41, 10.68], "O68": [2.33, 9.11, 11.26], "O72": [-0.06, 6.16, 9.09], "O73": [5.96, 7.26, 7.53], "O74": [6.23, 0.06, 3.67], "O76": [10.56, 9.81, 3.77], "O77": [1.31, 5.57, 2.03], "O78": [9.61, 0.78, 10.29], "O80": [2.25, 5.41, 7.93], "O82": [10.82, 4.29, 4.1], "O85": [8.39, 8.89, 5.25], "O86": [5.59, 2.45, 2.08], "O87": [-0.64, 9.07, 7.18], "O88": [5.6, 5.13, 0.3], "O89": [2.59, 7.84, 2.95], "O90": [1.16, 3.35, 0.21], "Si91": [7.15, 0.82, 4.75], "Si92": [2.25, 2.21, 0.13], "Si94": [7.35, 3.59, 5.34], "Si98": [3.45, 4.3, 7.53], "Si99": [6.47, 3.65, 11.16], "Si102": [10.47, 1.46, 9.1], "Si103": [1.71, 6.54, 3.22], "Si106": [0.62, 5.72, 7.68], "Mn108": [8.98, 2.3, 0.11]}}]}